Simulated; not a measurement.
{"formula": "RuPt3", "space_group": "P4/mmm", "property": "Bader charges", "method": {"name": "r²SCAN, with Bader's analysis of the density", "program": "our DFT code", "known_error": "In our tests on over 100 crystals, our DFT code's and VASP's mean charges of an element differed by 0.01 e in the median, and by about 0.3 e at most, in perchlorates, where our DFT code's match a calculation with all the electrons."}, "notes": ["Sites are numbered by element in the order of the structure's list, and are given only where an element's atoms differ by 0.05 e or more.", "A Bader charge is not an oxidation state: in a salt it's usually smaller, and in an alloy it also counts how the atoms share the space.", "Our own script averages the atoms' charges, and gives any maximum of the density on a bond between two like atoms of a non-metal or metalloid to those atoms.", "Electrons between the atoms, as in an electride, count as an atom's unless the density has a maximum there.", "The values leave out spin–orbit coupling."], "structure": {"cell": {"a": 2.749, "c": 7.849}, "sites": [["Ru", "1a", 0, 0, 0], ["Pt", "1b", 0, 0, 0.5], ["Pt", "2h", 0.5, 0.5, 0.2374]], "relaxed_in": "r²SCAN", "starting_structure": "a calculated one from the Alexandria database"}, "values": {"mean_charges_e": {"Ru": 0.43, "Pt": -0.14}, "charges_of_unlike_sites_e": {"Pt1": -0.08, "Pt2": -0.17}, "mean_basin_volumes_Å3": {"Ru": 12.8, "Pt": 15.5}}, "ground_state": {"method": "r²SCAN", "program": "our DFT code", "energy_above_hull_meV_per_atom": 3, "magnetic_order": "none"}, "run_times": {"this_property": ["Our DFT code, r²SCAN single point with Bader charges (4 atoms, 3,468 k-points): 17 s on 4 vCPUs (AMD EPYC)."]}}